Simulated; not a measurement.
{"formula": "NaMgSb", "space_group": "P4/nmm", "property": "Bader charges", "method": {"name": "r²SCAN+rVV10, with Bader's analysis of the density", "program": "our DFT code", "known_error": "In our tests on over 100 crystals, our DFT code's and VASP's mean charges of an element differed by 0.01 e in the median, and by about 0.3 e at most, in perchlorates, where our DFT code's match a calculation with all the electrons."}, "notes": ["A Bader charge is not an oxidation state: in a salt it's usually smaller, and in an alloy it also counts how the atoms share the space.", "Our own script averages the atoms' charges, and gives any maximum of the density on a bond between two like atoms of a non-metal or metalloid to those atoms.", "The values leave out spin–orbit coupling.", "The remaining notes are on the crystal's structure and ground state.", "The gap in r²SCAN+rVV10 is typically 20 to 30% too narrow, by our tests.", "With spin–orbit coupling a gap in r²SCAN+rVV10 is usually too narrow, so it needn't be nearer the real one than the gap without."], "structure": {"origin_choice": 2, "cell": {"a": 4.624, "c": 7.598}, "sites": [["Na", "2c", 0.25, 0.25, 0.3586], ["Mg", "2a", 0.75, 0.25, 0], ["Sb", "2c", 0.25, 0.25, 0.7736]], "relaxed_in": "r²SCAN+rVV10", "starting_structure": "a measured one from the Crystallography Open Database"}, "values": {"mean_charges_e": {"Na": 0.83, "Mg": 1.54, "Sb": -2.37}, "mean_basin_volumes_Å3": {"Na": 11.2, "Mg": 7.4, "Sb": 62.7}}, "ground_state": {"method": "r²SCAN+rVV10", "program": "our DFT code", "energy_above_hull_meV_per_atom": 0, "magnetic_order": "none"}, "run_times": {"this_property": ["Our DFT code, r²SCAN+rVV10 single point with Bader charges (6 atoms, 256 k-points): 10 s on 4 vCPUs (AMD EPYC)."]}}